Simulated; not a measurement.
{"formula": "Co6CuGa5", "space_group": "Immm", "property": "orbital make-up of the electronic states", "method": {"name": "r²SCAN, with Löwdin's projections of the states", "program": "our DFT code", "known_error": "In our tests on 61 crystals, our DFT code and VASP agreed within 0.05 eV on a centre and 1 point on a share nine times in ten, but another choice of orbitals often changes a share by 10 to 60% of itself, and typically moves a centre by 0.1 eV, or by 0.3 for an early metal's d and 0.7 for a metal's p."}, "notes": ["Our DFT code projects the states on free atoms' orbitals, made orthogonal by Löwdin's method, and our own script averages over energy, so counts and shares are approximate.", "A shell's centre is the mean energy of the middle 80% of its filled states, over all its element's atoms, and its marks are the means around their 10% and 90% points. Its count includes its share of the bonds, so a formally empty shell has one too.", "Energies are from the Fermi level, and states are counted down to −12 eV, or −17 for Ga 4s and Ga 4p. A shell may have gaps between its marks, so its centre is a mean and needn't be a level. Weight in a distant band can pull a mark far out, and the centre too.", "Densities of states are of both spins, and are converged to about 5%, except beside narrow peaks and in dips. Those at the Fermi level are averaged over about 0.1 eV, so beside a steep edge they take in its tail.", "The rest of the states lies in shells that aren't named, such as most elements' outer s, or in no orbital, as between the atoms. Most metals' empty p shells aren't projected on, so their neighbours' counts and shares take in part of that weight.", "The remaining notes are on the crystal's structure and ground state.", "r²SCAN puts the magnetic metals Cr, Fe and Co too low in energy beside many of their compounds, so one that has been made can seem unstable, most of all where that element is among its competing phases.", "r²SCAN can give a metal moments that are too large, or that the real one lacks, and can choose the wrong order."], "values": {"filled_shells": {"Co 3d": {"electrons_per_atom": 8.0, "centre_eV": -1.82, "lower_mark_eV": -3.9, "upper_mark_eV": -0.6}, "Cu 3d": {"electrons_per_atom": 9.7, "centre_eV": -3.04, "lower_mark_eV": -4.2, "upper_mark_eV": -1.3}, "Ga 4s": {"electrons_per_atom": 1.1, "centre_eV": -7.61, "lower_mark_eV": -10.6, "upper_mark_eV": -3.8}, "Ga 4p": {"electrons_per_atom": 2.4, "centre_eV": -4.4, "lower_mark_eV": -8.8, "upper_mark_eV": -1.4}}, "states_at_the_fermi_level_per_eV_per_atom": 0.37, "mean_states_per_eV_per_atom_in_ranges_from_the_fermi_level": {"−1.5 to 0 eV": 1.36, "−0.3 to 0 eV": 0.51, "0 to 0.3 eV": 0.31, "0 to 1.5 eV": 0.48}, "shares_at_the_fermi_level_percent": {"Co 3d": 77, "Ga 4p": 10, "Cu 3d": 6, "Ga 4s": 1, "the rest": 6}, "states_at_the_fermi_level_per_eV_per_atom_of_its_element": {"Co 3d": 0.57, "Cu 3d": 0.27, "Ga 4s": 0.008, "Ga 4p": 0.087}}, "structure": {"cell": {"a": 3.958, "b": 5.92, "c": 11.909}, "sites": [["Co", "4g", 0, 0.2554, 0], ["Co", "8l", 0, 0.2474, 0.3321], ["Cu", "2b", 0, 0.5, 0.5], ["Ga", "2c", 0.5, 0.5, 0], ["Ga", "4i", 0, 0, 0.1609], ["Ga", "4j", 0.5, 0, 0.3314]], "relaxed_in": "r²SCAN", "starting_structure": "a calculated one from the Alexandria database"}, "ground_state": {"method": "r²SCAN", "program": "our DFT code", "energy_above_hull_meV_per_atom": 41, "magnetic_order": "antiferromagnetic"}, "notes_on_the_results": {"notes": ["Within 1.5 eV of the Fermi level the density of states, per eV and atom and averaged over about 0.1 eV, is highest (2.07) at −1.10 eV. It stays above half of that from −2.18 to −0.43 eV, which reaches beyond those 1.5 eV. Within 1.5 eV of the Fermi level it is lowest (0.28) at +0.35 eV."]}, "run_times": {"this_property": ["Our DFT code, r²SCAN single point with density of states (24 atoms, 162 k-points, 1,122-point k-mesh for the density of states, spin-polarised): 4.2 min on 16 vCPUs (AMD EPYC)."]}}